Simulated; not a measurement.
{"formula": "InSn2", "space_group": "C2/m", "property": "Bader charges", "method": {"name": "r²SCAN, with Bader's analysis of the density", "program": "our DFT code", "known_error": "In our tests on over 100 crystals, our DFT code's and VASP's mean charges of an element differed by 0.01 e in the median, and by about 0.3 e at most, in perchlorates, where our DFT code's match a calculation with all the electrons."}, "notes": ["A Bader charge is not an oxidation state: in a salt it's usually smaller, and in an alloy it also counts how the atoms share the space.", "Our own script averages the atoms' charges, and gives any maximum of the density on a bond between two like atoms of a non-metal or metalloid to those atoms.", "Electrons between the atoms, as in an electride, count as an atom's unless the density has a maximum there.", "The values leave out spin–orbit coupling.", "The remaining notes are on the crystal's structure and ground state.", "r²SCAN puts grey tin, the reference for Sn, about 0.1 eV per atom too far below white tin, the metal (against the real difference in Mehl et al., arXiv:2010.07168). So a metal's formation energy can be about 0.1 eV too high for each Sn atom, as our fit to measured intermetallics also finds, with a wide scatter. That changes its energy above the hull only where elemental Sn is a competing phase."], "values": {"mean_charges_e": {"In": 0.07, "Sn": -0.04}, "mean_basin_volumes_Å3": {"In": 25.8, "Sn": 27.5}}, "structure": {"cell": {"a": 5.582, "b": 3.497, "c": 8.403, "beta": 99.79}, "sites": [["In", "2a", 0, 0, 0], ["Sn", "4i", 0.2979, 0, 0.6672]], "relaxed_in": "r²SCAN", "starting_structure": "a calculated one from the Alexandria database"}, "ground_state": {"method": "r²SCAN", "program": "our DFT code", "energy_above_hull_meV_per_atom": 158, "magnetic_order": "none"}, "run_times": {"this_property": ["Our DFT code, r²SCAN single point with Bader charges (3 atoms, 2,592 k-points): 42 s on 4 vCPUs (AMD EPYC)."]}}